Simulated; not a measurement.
{"series": "Zr at charge +3 in amorphous films", "what_changes": "the film", "about": "These values are gathered from the members' own records, and the series may have further members that aren't given here. A pair of members is compared in the methods that have both. The methods disagree on it if two put it in opposite orders, each by more than any stated margin, and it's otherwise too close to tell if one is within that margin. Signs are counted likewise. A percentage is null where the mean size is within the margin. Agreement between methods doesn't show that they're right.", "quantities": [{"quantity": "the barrier to moving 10 Å from the lowest site, in eV", "methods_and_checks": ["Plane-wave PAW DFT, at Γ, as means over one to four periodic amorphous cells. The cells were quenched by a learned potential, or built by bond switching with an assumed chemistry and annealed by one, and then relaxed by DFT. r²SCAN found the structures. The other methods are single points at its lowest sites and its one or two highest tops, and may themselves prefer others. DD-PBE0 is PBE0 with 1/ε∞ of exact exchange. The guest is one added atom, and a charge is the whole cell's. The barriers missed their check, as singly charged ions' barriers in SiO₂ and As₂Se₃ were about a quarter too low, and most other films and charges are unchecked. Cells scatter by about 20%, and barriers over 2.8 eV are usually too high, as lower chains are missed."], "members": [{"member": "amorphous Al₂SiO₅", "note": "r²SCAN's cells give 3.66 and 2.55. Some have doubts on their state or path.", "r²SCAN": 3.1, "r²SCAN+rVV10": 3.1, "PBEsol": 2.8, "HSE06": 3.08, "DD-PBE0": 3.22}, {"member": "amorphous MgSiO₃", "note": "r²SCAN's cells give 3.19 and 3.68. Some have doubts on their state or path.", "r²SCAN": 3.43, "r²SCAN+rVV10": 3.43, "PBEsol": 3.47, "HSE06": 3.52, "DD-PBE0": 3.67}, {"member": "amorphous Na₂Si₂O₅", "note": "r²SCAN's cells give 4.24 and 2.81. Some have doubts on their state or path.", "r²SCAN": 3.53, "r²SCAN+rVV10": 3.55, "PBEsol": 3.53, "HSE06": 3.56, "DD-PBE0": 3.49}], "agreement": {"margin": 0.15, "all methods": {"on_each_member's_sign": {"agree": 3, "disagree": 0}, "on_each_pair's_order": {"agree": 2, "disagree": 0, "too_close_to_tell": 1}}, "r²SCAN+rVV10 against r²SCAN": {"on_each_member's_sign": {"agree": 3, "disagree": 0}, "on_each_pair's_order": {"agree": 2, "disagree": 0, "too_close_to_tell": 1}, "mean_difference": 0.00667, "mean_absolute_difference_as_percent_of_the_mean_size": 0.2, "mean_absolute_difference_in_changes_between_members_as_percent_of_their_mean_size": 4.7}, "PBEsol against r²SCAN": {"on_each_member's_sign": {"agree": 3, "disagree": 0}, "on_each_pair's_order": {"agree": 2, "disagree": 0, "too_close_to_tell": 1}, "mean_difference": -0.0867, "mean_absolute_difference_as_percent_of_the_mean_size": 3.4, "mean_absolute_difference_in_changes_between_members_as_percent_of_their_mean_size": 79.1}, "HSE06 against r²SCAN": {"on_each_member's_sign": {"agree": 3, "disagree": 0}, "on_each_pair's_order": {"agree": 2, "disagree": 0, "too_close_to_tell": 1}, "mean_difference": 0.0333, "mean_absolute_difference_as_percent_of_the_mean_size": 1.4, "mean_absolute_difference_in_changes_between_members_as_percent_of_their_mean_size": 25.6}, "DD-PBE0 against r²SCAN": {"on_each_member's_sign": {"agree": 3, "disagree": 0}, "on_each_pair's_order": {"agree": 2, "disagree": 0, "too_close_to_tell": 1}, "mean_difference": 0.107, "mean_absolute_difference_as_percent_of_the_mean_size": 4.0, "mean_absolute_difference_in_changes_between_members_as_percent_of_their_mean_size": 65.1}}}]}